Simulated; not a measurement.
{"formula": "Sr2GeO4", "space_group": "P2_1/c", "property": "point defect", "of": {"defect": "N on O's site", "site": ["O", "4e", 0.2754, 0.5176, 0.061]}, "method": {"name": "r²SCAN supercell at one k-point, searched from several starting structures in PBEsol, relaxed in VASP, given its energies by single points in our DFT code, corrected for its size, and set against HSE06's band edges", "program": "VASP 6.6.1 for the supercells' structures, with our DFT code for their energies, our DFT code for the band edges and the permittivity, and pydefect 0.10.1 for the correction", "known_error": "Twenty-four acceptors' levels were 0.26 eV from measured ones on average, and mostly too deep; formation energies were 0.5 eV off for Schottky and Frenkel pairs, nearly all in halides, and a like calculation of neutral oxygen vacancies was 0.8 eV off. All those tests but the oxygen vacancies' had VASP's energies for the supercells, and not our DFT code's. The cells weren't relaxed again in our DFT code, which would usually change the energies only slightly. A capture's relaxation and emission peak are more sensitive to that."}, "notes": ["The remaining notes are on the crystal's structure and ground state.", "The gap in r²SCAN is typically 20 to 30% too narrow, by our tests."], "caution": "Some of these results are doubtful; see the notes after them.", "structure": {"cell": {"a": 5.843, "b": 7.218, "c": 11.095, "beta": 116.92}, "sites": [["Sr", "4e", 0.0193, 0.0028, 0.3002], ["Sr", "4e", 0.2994, 0.6535, 0.571], ["Ge", "4e", 0.347, 0.217, 0.5821], ["O", "4e", 0.1437, 0.1693, 0.1379], ["O", "4e", 0.2653, 0.1709, 0.9253], ["O", "4e", 0.2754, 0.5176, 0.061], ["O", "4e", 0.3268, 0.7472, 0.3081]], "relaxed_in": "r²SCAN", "starting_structure": "a calculated one from the Materials Project"}, "values": {"host_band_gap_eV": 5.52, "stable_charges": [3, 2, 1, 0, -1], "transition_levels": [{"charges": "+3/+2", "above_valence_band_eV": 0.55, "below_conduction_band_eV": 4.96}, {"charges": "+2/+1", "above_valence_band_eV": 1.18, "below_conduction_band_eV": 4.34}, {"charges": "+1/0", "above_valence_band_eV": 2.14, "below_conduction_band_eV": 3.38}, {"charges": "0/-1", "above_valence_band_eV": 3.06, "below_conduction_band_eV": 2.45}], "formation_energy_with_fermi_level_at_valence_band_top_eV": {"+3": -1.53, "+2": -0.98, "+1": 0.2, "0": 2.34, "-1": 5.4}, "formation_energy_with_fermi_level_in_mid_gap_eV": 2.34, "growth_for_these_energies": {"favours_the_defect": "most", "chemical_potentials_from_elements_at_0_K_eV": {"N": -1.03, "O": -3.66}, "in_equilibrium_with": ["elemental Ge", "N₂ gas at 1000 K and 1 bar", "solid SrO from the Materials Project"]}, "unpaired_electrons": {"+3": 0, "+2": 1, "+1": 0, "0": 1, "-1": 0}, "capture_of_a_carrier": {"charge_before": -1, "captures": "hole", "zero_phonon_line_eV": 3.06, "relaxation_energy_eV": 1.17, "mean_phonon_energy_meV": 52, "huang_rhys_factor": 22.7, "classical_barrier_to_nonradiative_capture_eV": 0.76, "emission_peak_if_radiative_eV": 1.89, "emission_width_at_300_K_eV": 0.66}}, "ground_state": {"method": "r²SCAN", "program": "our DFT code", "energy_above_hull_meV_per_atom": 0, "magnetic_order": "none"}, "notes_on_the_results": {"notes": ["Charges from +3 to −1 were calculated, in a supercell of 112 atoms whose images lie 12.3 Å apart. There, at one mean-value k-point, away from Γ, VASP relaxed 117 defect structures with PBEsol, and then, with r²SCAN, the best at each charge that the defect held. A relaxation stops, often at its first step in the second functional, once it is predicted to gain under 4 meV more in the first or 8 meV in the second, and that gain is counted. One that runs out of steps may have up to 50 meV left. The size correction (after Kumagai and Oba) uses a static permittivity of 11.3 to 13.6 by axis. Each of three sites of O had its own search through the charges. The numbers here are for the site O3, on which the defect costs least in r²SCAN, to within 0.05 eV, at a charge of 0. Of the four sites that O has, only three were calculated.", "Aligned by the mean electrostatic potential, HSE06's valence-band top lies 0.80 eV below r²SCAN's, and its conduction-band bottom 0.21 eV above r²SCAN's, whose gap is 4.51 eV with the supercell's settings. Unless it is said below, a deep level stays put while those edges move, so its depth changes by that edge's shift.", "The formation energies and levels are from single points in our DFT code with r²SCAN, at the same k-point, on the structures that VASP relaxed: the perfect cell's and the defect's at charges of +3, +2, +1, 0 and −1. The elements' energies are our DFT code's too, as the chemical potentials are. The structures, the spins, the orbitals that decide which states count and the relaxation that follows a capture are VASP's. So are r²SCAN's own gap and band edges above, and the energy by which the perfect crystal traps a carrier, which therefore compares only roughly with the energies here. Any other structure's energy is VASP's, plus the two codes' difference at the nearest of those charges.", "With r²SCAN, VASP also ran the states that are stable or nearly so in a larger supercell, of 252 atoms whose images lie 15.6 Å apart, but not every run there finished and came to rest. So they all keep the first cell's energies.", "At a charge of −1, it has 1 Ge at 1.75 Å and 2 Sr at 2.33 to 2.59 Å, where O had 1 Ge at 1.73 Å and 2 Sr at 2.38 to 2.59 Å. At a charge of 0, with one unpaired electron and 80% of the atoms' spin on one N, it has 1 Ge at 1.81 Å and 2 Sr at 2.45 to 2.65 Å, where O had 1 Ge at 1.73 Å and 2 Sr at 2.38 to 2.59 Å. At a charge of +1, it has 1 O at 1.56 Å, 1 Ge at 1.88 Å and 2 Sr at 2.53 to 2.60 Å, where O had 1 Ge at 1.73 Å and 2 Sr at 2.38 to 2.59 Å, and lies 0.6 Å off the site, and one O atom has moved 0.7 Å towards the defect's site. At a charge of +2, with one unpaired electron and 64% of the atoms' spin on one N, it has 1 O at 1.40 Å and 1 Sr at 2.66 Å, where O had 1 Ge at 1.73 Å and 2 Sr at 2.38 to 2.59 Å (of which 1 Sr is now 2.64 Å away and 1 Ge is now 1.97 Å away), and lies 0.7 Å off the site, and one O atom has moved 0.8 Å towards the defect's site. At a charge of +3, it has 1 O at 1.29 Å and 1 Sr at 2.58 Å, where O had 1 Ge at 1.73 Å and 2 Sr at 2.38 to 2.59 Å (of which 1 Sr is now 2.81 Å away and 1 Ge is now 1.96 Å away), and lies 0.3 Å off the site, and one O atom has moved 1.7 Å towards the defect's site.", "At a charge of −1 the defect can capture a hole from the valence-band top, which frees 3.06 eV. The atoms then move, by 3.2 amu^½ Å in mass-weighted distance, and give 1.17 eV to phonons, so the emission peaks at 1.89 eV. Of that relaxation, 0.38 eV is the correction for the cell's size, mostly for the ions' polarisation beyond it. The motion and its forces are only those within the cell. By the forces that set off that motion, the phonons' mean energy is 52 meV, and so the Huang–Rhys factor is 23. That makes the band 0.58 eV wide at half its height in the cold, and 0.66 eV at 300 K. The two states' parabolas cross 0.76 eV up, which is the classical barrier to capture without light. Any error in HSE06's gap passes into these energies. Stiff modes rule the phonons' mean energy, so the Huang–Rhys factor is a lower bound. The hole is taken from its band's edge, though by this method it first traps itself in this crystal, by 1.14 eV, which would lower the zero-phonon line by as much. In our tests in GaN, this method's emission peaks were 0.15 to 0.9 eV too low.", "The levels on the other sites are only for information, and are from r²SCAN's energies, counted from HSE06's valence-band top. On O4 it costs 0.01 eV more in mid-gap, and has (+3/+2) at 1.04 eV; (+2/0) at 1.76 eV; (0/−1) at 2.62 eV. On O1 it costs 0.12 eV more in mid-gap, and has (+3/+2) at 0.87 eV; (+2/0) at 1.67 eV; (0/−1) at 2.68 eV.", "N₂ and O₂ are taken as no richer than at 1000 K and 1 bar, and all else is at 0 K. With the Fermi level less than 0.51 eV above the valence-band top, or less than 0.11 eV below the conduction-band bottom, its energy is below zero, so it would form until it had pushed the Fermi level back.", "The level (+3/+2) lies inside r²SCAN's own valence band, and would leave the gap if it moved with that edge to HSE06's. By this method, the last hole at a charge of +3 and +2 is bound hardly more deeply, if at all, than one that traps itself in the perfect crystal, which gains 1.14 eV with its self-interaction avoided. So it may belong or pass to the host, and those charges may not be stable. Only the nearest neighbours are listed, so longer bonds may be left out. An element's sites are numbered in the order in which the structure lists them. HSE06 often makes so wide a gap too narrow, by a few tenths of an eV or, in the widest, by over 2 eV, so levels may lie further from one edge or both than is given, and one just inside the true gap may be missed. The edges' error also passes into the formation energies of charged states, and of those with a shallow or localised carrier.", "Another form of this crystal is 1 meV per atom lower, so this one may be unstable to a distortion that this supercell can't hold."]}, "run_times": {"this_property": ["Our DFT code, r²SCAN single point, 7 runs: from 16 s (28 atoms, 24 k-points) to 1.7 min (112 atoms, 1 k-point, spin-polarised, charged cell) on 4 vCPUs, summing to 7.0 min.", "Our DFT code, HSE06 single point with band energies (28 atoms, 18 k-points, bands at 7 k-points): 3.9 min on 16 vCPUs (AMD EPYC).", "Our DFT code, r²SCAN single point with band energies (28 atoms, 48 k-points, bands at 4 k-points): 10 s on 16 vCPUs (AMD EPYC).", "Our DFT code, r²SCAN DFPT Γ-point phonons, permittivity and Born charges with their ground state (28 atoms, 24 k-points, further k-points of its own for the field's response): 3.1 min on 4 vCPUs (Intel Xeon 6975P-C).", "pydefect, finite-size charge corrections, 125 runs: 1 to 3 s each on 4 vCPUs, summing to 5.5 min.", "Its runs, timed or not, include those on the perfect crystal, and any on an element, but not those behind its hull of competing phases."]}}